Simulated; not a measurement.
{"formula": "Na2AgMnBr5", "space_group": "Cmc2_1", "property": "relaxed structure and formation energy", "method": {"name": "r²SCAN+U+rVV10 (U = 1.7 eV on Mn)", "program": "dft", "known_error": "On oxides and halides with a U in our tests, it missed measured formation enthalpies by 0.03 eV per atom and volumes by 2% on average. Its competing phases and elements may have used any of our builds. Put on one zero, their energies agreed within 0.13 meV per atom in nine of ten, but about one magnetic run in fifty ended in another state."}, "notes": ["A learned potential took the relaxation's first steps, and DFT finished it. No distortion of lower symmetry was looked for, except any that an order of spins or orbitals brings, so the crystal may be unstable against one.", "The hull is built from a list of measured and predicted phases of these elements, in the same method. Most of those were relaxed by a learned potential and then loosely by DFT, which in a few left the potential's cell as it was.", "The energies of the metals with a U, and of O₂, F₂ and Cl₂, each have a shift that is fitted to measured formation enthalpies.", "A label such as Na1 counts that element's sites, in the structure's order.", "The formation energy is relative to bcc Na, fcc Ag, Mn's fitted energy and solid Br₂.", "Our list of phases has no other structure of this formula, so none was compared.", "Its gap is called direct or indirect in the zone of the magnetic cell, which is twice as large as the crystal's primitive cell and folds its bands.", "In our tests on five chlorides and bromides, the gap in r²SCAN with a U was up to 1.5 eV too narrow.", "r²SCAN+U+rVV10 can choose the wrong magnetic order, or give one to a crystal that really has none."], "caution": "Some of these results are doubtful; see the notes after them.", "values": {"formation_energy_eV_per_atom": -1.255, "energy_above_hull_meV_per_atom": 62, "band_gap_eV": 3.01, "gap_is_direct": false, "least_direct_gap_eV": 3.04, "density_g_per_cm3": 4.27, "volume_Å3_per_atom": 26.26, "magnetic_order": "antiferromagnetic", "kind_of_order_is_decided_in_this_method": true, "net_moment_μB_per_formula_unit": 0.0, "dimensions_of_bonding": 3, "is_polar": true, "nearest_neighbours_Å": {"Mn–Br": 2.56, "Ag–Br": 2.65, "Na–Br": 2.95}, "neighbours": {"Na1": "8 Br at 3.05 to 3.71 Å [1 more Br at 4.09 Å]", "Na2": "7 Br at 2.95 to 3.30 Å", "Ag": "5 Br (1 at 2.65, 2 at 2.83 and 2 at 2.92 Å) [AgBr₅ square pyramid]", "Mn": "5 Br at 2.56 to 2.71 Å [MnBr₅ trigonal bipyramid]", "Br1": "2 Mn at 2.56 Å (105° apart) and 3 Na (1 at 3.17, 1 at 3.36 and 1 at 3.71 Å)", "Br2 and Br3": "1 Mn at 2.58 to 2.71 Å, 2 Ag at 2.83 to 2.92 Å and 2 Na at 3.24 to 3.30 Å", "Br4": "1 Ag at 2.65 Å and 4 Na (2 at 2.95 and 2 at 3.05 Å)", "Br5": "1 Mn at 2.63 Å and 4 Na (2 at 3.04 and 2 at 3.05 Å)"}, "shortest_distances_of_other_pairs_Å": {"Ag–Mn": 3.39}, "lowest_mixture_of_other_formulas": [{"formula": "NaBr", "space_group": "Fm-3m", "share_of_atoms": 0.444, "formation_energy_eV_per_atom": -1.8, "structure_is_from": "the Materials Project"}, {"formula": "MnBr2", "space_group": "P-3m1", "share_of_atoms": 0.333, "formation_energy_eV_per_atom": -1.259, "structure_is_from": "the Materials Project"}, {"formula": "AgBr", "space_group": "Fm-3m", "share_of_atoms": 0.222, "formation_energy_eV_per_atom": -0.436, "structure_is_from": "the Materials Project"}], "energy_above_that_mixture_meV_per_atom": 62}, "structure": {"cell": {"a": 4.075, "b": 19.779, "c": 11.728}, "sites": [["Na", "4a", 0, 0.0948, 0], ["Na", "4a", 0, 0.111, 0.3575], ["Ag", "4a", 0, 0.2293, 0.6942], ["Mn", "4a", 0, 0.4055, 0.1555], ["Br", "4a", 0, 0.0314, 0.7343], ["Br", "4a", 0, 0.3215, 0.3378], ["Br", "4a", 0, 0.3014, 0.0229], ["Br", "4a", 0, 0.363, 0.6805], ["Br", "4a", 0, 0.5187, 0.4716]], "relaxed_in": "r²SCAN+U+rVV10 (U = 1.7 eV on Mn)", "before_relaxation": {"source": "a calculated one from the Alexandria database", "space_group": "Cmc2_1", "cell": {"a": 4.13, "b": 21.336, "c": 12.542}, "sites": [["Na", "4a", 0, 0.125, 0], ["Na", "4a", 0, 0.1722, 0.3431], ["Ag", "4a", 0, 0.2076, 0.6987], ["Mn", "4a", 0, 0.4427, 0.1031], ["Br", "4a", 0, 0.0454, 0.718], ["Br", "4a", 0, 0.3076, 0.3496], ["Br", "4a", 0, 0.3327, 0.027], ["Br", "4a", 0, 0.336, 0.6764], ["Br", "4a", 0, 0.4773, 0.4648]]}}, "notes_on_the_results": {"notes": ["The crystal's relaxation moved far from the starting structure.", "Through its 8 Br, Na1 shares faces with 4 Na, edges with 1 Ag and 4 Mn, and corners with 6 Na and 4 Ag. Through its 7 Br, Na2 shares faces with 4 Na, edges with 1 Ag and 2 Mn, and corners with 4 Na, 4 Ag and 2 Mn. Through its 5 Br, Ag shares edges with 2 Na, 2 Ag and 2 Mn, and corners with 8 Na. Through its 5 Br, Mn shares edges with 6 Na and 2 Ag, and corners with 2 Na and 2 Mn (Mn–Br–Mn 105°).", "Occupations of the d shells' natural orbitals, out of 1 for each spin, with U = 1.7 eV on Mn: Mn, majority 1.00 × 4, 0.99 and minority 0.12, 0.07, 0.05, 0.03 × 2."]}, "run_times": {"relaxation_and_ground_state": ["The learned potential PET-OMat, first guess at the structure, which DFT may not use (18 atoms): 15 s on 4 vCPUs (AMD EPYC).", "r²SCAN+U+rVV10 single point, 5 runs (18 atoms, spin-polarised): from 38 s (24 k-points, light settings) to 68 s (20 k-points) on 4 vCPUs (Intel Xeon), summing to 3.9 min.", "r²SCAN+U+rVV10 single point, 15 runs (spin-polarised): from 5 s (18 atoms, 20 k-points, light settings) to 2.2 min (36 atoms, 40 k-points) on 16 vCPUs, summing to 7.8 min.", "r²SCAN+U+rVV10 relaxation, 2 runs (18 atoms, 20 k-points, spin-polarised): 8 s (2 steps) and 57 s (15 steps) on 16 vCPUs.", "r²SCAN+U+rVV10 single point with band energies, 2 runs (36 atoms, 40 k-points, spin-polarised): 3.0 min (bands at 31 k-points) and 4.1 min (bands at 56 k-points) on 16 vCPUs (Intel Xeon).", "Together these used 4.5 vCPU-hours."]}}